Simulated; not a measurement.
{"series": "The Σ17 (530)[001] symmetric tilt boundary in bcc crystals", "what_changes": "the crystal", "about": "These values are gathered from the members' own records, and the series may have further members that aren't given here. A pair of members is compared in the methods that have both. The methods disagree on it if two put it in opposite orders, each by more than any stated margin, and it's otherwise too close to tell if one is within that margin. Signs are counted likewise. A percentage is null where the mean size is within the margin. Agreement between methods doesn't show that they're right.", "quantities": [{"quantity": "the boundary's energy, in J/m²", "methods_and_checks": [{"for": ["Fe"], "about": "DFT at 0 K in the DFT code, on the lowest form that a search with potentials found, but for any that was set aside. The parted faces keep the boundary's repeat, with no larger reconstruction, and may keep part of the boundary. This sort missed its lab check, of clean boundaries in metals. The median of three of our higher-energy boundaries stood for a polycrystal. The energies were measured hot, and ours are at 0 K. Works of separation are unchecked."}, {"for": ["Mo", "Nb", "Ta", "W"], "about": "DFT at 0 K in the DFT code, on the lowest form that a search with potentials found, but for any that was set aside. r²SCAN relaxed it, and PBEsol and RPBE are single points, scaled to their own bulk volumes. The parted faces keep the boundary's repeat, with no larger reconstruction, and may keep part of the boundary. This sort missed its lab check, of clean boundaries in metals. The median of three of our higher-energy boundaries stood for a polycrystal. The energies were measured hot, and ours are at 0 K. Works of separation are unchecked."}, {"for": ["V"], "about": "DFT at 0 K in the DFT code, on the lowest form that a search with potentials found, but for any that was set aside. The parted faces keep the boundary's repeat, with no larger reconstruction, and may keep part of the boundary. This sort missed its lab check, of clean boundaries in metals. The median of three of our higher-energy boundaries stood for a polycrystal. The energies were measured hot, and ours are at 0 K. Works of separation are unchecked."}], "members": [{"member": "Fe", "note": "r²SCAN gives bulk iron a moment of 2.65 μB, where our other three methods give 2.0 to 2.2, so it's the outlier in magnetism, though it's the main method here.", "r²SCAN": 1.345, "PBEsol": 1.913, "RPBE": 1.478}, {"member": "Mo", "r²SCAN": 2.053, "PBEsol": 1.99, "RPBE": 1.84}, {"member": "Nb", "note": "The grains are distorted even in their middles (an atom's neighbours lie up to 0.13 Å from their places), so the two boundaries interact. ", "r²SCAN": 1.072, "PBEsol": 1.17, "RPBE": 1.053}, {"member": "Ta", "r²SCAN": 1.417, "PBEsol": 1.432, "RPBE": 1.324}, {"member": "V"}, {"member": "W", "r²SCAN": 2.791, "PBEsol": 2.651, "RPBE": 2.486}]}, {"quantity": "the work of separation, in J/m²", "methods_and_checks": [{"for": ["Fe"], "about": "DFT at 0 K in the DFT code, on the lowest form that a search with potentials found, but for any that was set aside. The parted faces keep the boundary's repeat, with no larger reconstruction, and may keep part of the boundary. This sort missed its lab check, of clean boundaries in metals. The median of three of our higher-energy boundaries stood for a polycrystal. The energies were measured hot, and ours are at 0 K. Works of separation are unchecked."}, {"for": ["Mo", "Nb", "Ta", "W"], "about": "DFT at 0 K in the DFT code, on the lowest form that a search with potentials found, but for any that was set aside. r²SCAN relaxed it, and PBEsol and RPBE are single points, scaled to their own bulk volumes. The parted faces keep the boundary's repeat, with no larger reconstruction, and may keep part of the boundary. This sort missed its lab check, of clean boundaries in metals. The median of three of our higher-energy boundaries stood for a polycrystal. The energies were measured hot, and ours are at 0 K. Works of separation are unchecked."}, {"for": ["V"], "about": "DFT at 0 K in the DFT code, on the lowest form that a search with potentials found, but for any that was set aside. The parted faces keep the boundary's repeat, with no larger reconstruction, and may keep part of the boundary. This sort missed its lab check, of clean boundaries in metals. The median of three of our higher-energy boundaries stood for a polycrystal. The energies were measured hot, and ours are at 0 K. Works of separation are unchecked."}], "members": [{"member": "Fe", "note": "r²SCAN gives bulk iron a moment of 2.65 μB, where our other three methods give 2.0 to 2.2, so it's the outlier in magnetism, though it's the main method here.", "r²SCAN": 3.77, "PBEsol": 4.34, "RPBE": 3.1}, {"member": "Mo", "r²SCAN": 4.55, "PBEsol": 4.83, "RPBE": 3.92}, {"member": "Nb", "note": "The grains are distorted even in their middles (an atom's neighbours lie up to 0.13 Å from their places), so the two boundaries interact. ", "r²SCAN": 3.67, "PBEsol": 3.84, "RPBE": 3.11}, {"member": "Ta", "r²SCAN": 4.02, "PBEsol": 4.13, "RPBE": 3.42}, {"member": "V"}, {"member": "W", "r²SCAN": 5.08, "PBEsol": 5.27, "RPBE": 4.41}]}, {"quantity": "the excess volume, in Å³/Å²", "methods_and_checks": [{"for": ["Fe"], "about": "DFT at 0 K in the DFT code, on the lowest form that a search with potentials found, but for any that was set aside. The parted faces keep the boundary's repeat, with no larger reconstruction, and may keep part of the boundary. This sort missed its lab check, of clean boundaries in metals. The median of three of our higher-energy boundaries stood for a polycrystal. The energies were measured hot, and ours are at 0 K. Works of separation are unchecked."}, {"for": ["Mo", "Nb", "Ta", "W"], "about": "DFT at 0 K in the DFT code, on the lowest form that a search with potentials found, but for any that was set aside. r²SCAN relaxed it, and PBEsol and RPBE are single points, scaled to their own bulk volumes. The parted faces keep the boundary's repeat, with no larger reconstruction, and may keep part of the boundary. This sort missed its lab check, of clean boundaries in metals. The median of three of our higher-energy boundaries stood for a polycrystal. The energies were measured hot, and ours are at 0 K. Works of separation are unchecked."}, {"for": ["V"], "about": "DFT at 0 K in the DFT code, on the lowest form that a search with potentials found, but for any that was set aside. The parted faces keep the boundary's repeat, with no larger reconstruction, and may keep part of the boundary. This sort missed its lab check, of clean boundaries in metals. The median of three of our higher-energy boundaries stood for a polycrystal. The energies were measured hot, and ours are at 0 K. Works of separation are unchecked."}], "members": [{"member": "Fe", "note": "r²SCAN gives bulk iron a moment of 2.65 μB, where our other three methods give 2.0 to 2.2, so it's the outlier in magnetism, though it's the main method here.", "r²SCAN": 0.33}, {"member": "Mo", "r²SCAN": 0.22}, {"member": "Nb", "note": "The grains are distorted even in their middles (an atom's neighbours lie up to 0.13 Å from their places), so the two boundaries interact. ", "r²SCAN": 0.19}, {"member": "Ta", "r²SCAN": 0.2}, {"member": "V"}, {"member": "W", "r²SCAN": 0.29}]}]}